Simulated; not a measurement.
{"formula": "Ba2Sc3Sn4", "space_group": "P2_1/c", "property": "Mössbauer parameters", "of": {"nucleus": "119Sn"}, "method": {"name": "r²SCAN", "program": "dft", "known_error": "In our tests its isomer shifts missed 27 measured ones by 0.12 mm/s on average, and its splittings were typically a quarter off, and too large for tin(II)."}, "notes": ["The parameters are for atoms at rest. Velocities are for the γ ray of 23.87 keV. The splitting has the sign of eQVzz, for the excited level's tabulated quadrupole moment Q of −132 mb (Stone, IAEA, INDC(NDS)-0833, 2021). A site's number counts its element's sites in the structure's order.", "The hyperfine field rests on the calculated magnetic order, leaves out its orbital and dipolar parts, and isn't given as a value. At Sb in Pd₂MnSb it was 15% too large (Phys. Rev. C 13, OSTI 7362589).", "The isomer shift is against CaSnO₃ or SnO₂, from the density at the nucleus by a straight line that is fitted to the measured shifts of 27 sites. How well it ranks similar crystals hasn't been tested.", "Spin–orbit coupling is left out, which can move the gradients at and beside Sn. In our tests it moved some heavy elements' by next to nothing, and Bi's in Bi₂Se₃ by over half.", "The gradients are those of the magnetic state, whose order, uneven filling of the orbitals or slight distortion can give a site a gradient or an asymmetry that the structure's symmetry forbids.", "The remaining notes are on the crystal's structure and ground state.", "r²SCAN can give a metal moments that are too large, or that the real one lacks, and can choose the wrong order."], "caution": "The crystal's structure or ground state is in some doubt; see the notes after the results.", "values": {"sites": {"Sn1": {"isomer_shift_mm_per_s": 1.91, "quadrupole_splitting_mm_per_s": -1.4, "Vzz_1e21_V_per_m2": 16.7, "asymmetry": 0.27, "Vzz_axis": "towards a neighbouring Sn", "contact_hyperfine_field_T": null}, "Sn2": {"isomer_shift_mm_per_s": 1.93, "quadrupole_splitting_mm_per_s": -1.62, "Vzz_1e21_V_per_m2": 19.5, "asymmetry": 0.08, "Vzz_axis": "towards a neighbouring Sn", "contact_hyperfine_field_T": null}}, "mean_isomer_shift_mm_per_s": 1.92}, "structure": {"cell": {"a": 8.318, "b": 8.363, "c": 8.042, "beta": 107.85}, "sites": [["Ba", "4e", 0.3175, 0.1674, 0.4426], ["Sc", "2a", 0, 0, 0], ["Sc", "4e", 0.242, 0.6639, 0.2475], ["Sn", "4e", -0.0044, 0.1309, 0.6364], ["Sn", "4e", 0.4026, 0.5493, 0.6193]], "relaxed_in": "r²SCAN", "starting_structure": "a guess, made by putting other elements into a known structure and scaling its cell"}, "ground_state": {"method": "r²SCAN", "program": "dft", "energy_above_hull_meV_per_atom": 76, "magnetic_order": "ferromagnetic", "kind_of_order_is_decided_in_this_method": false}, "notes_on_the_results": {"notes": ["At Sn1 the calculation gives a contact hyperfine field of −0.9 T, counted as positive along the crystal's net spin moment.", "At Sn2 the calculation gives a contact hyperfine field of −1.8 T, counted as positive along the crystal's net spin moment.", "By Löwdin's projections, Sn1's valence shell holds 1.42 s and 3.24 p electrons, of which the p orbital along the axis of Vzz holds 0.91 electrons, and the two across it 1.17 each on average; Sn2's valence shell holds 1.40 s and 3.21 p electrons, of which the p orbital along the axis of Vzz holds 0.88 electrons, and the two across it 1.16 each on average. These counts move charge from anions to cations, so they compare only between sites with like neighbours, and to about 0.03 electron. In our tests such counts followed large changes of a gradient, but not always those of about 10%. In a few test crystals an s electron was worth about +3.6 mm/s of shift, and a p electron −0.4.", "The remaining notes are on the crystal's structure and ground state.", "The magnetic order is undecided, since the lowest states are too close to rank with confidence."]}, "run_times": {"this_property": ["r²SCAN single point with electric field gradients, 2 runs (18 atoms, spin-polarised): 2.2 min (180 k-points) and 3.2 min (352 k-points) on 16 vCPUs (AMD EPYC).", "r²SCAN single point (18 atoms, 180 k-points, spin-polarised): 2.5 min on 16 vCPUs (AMD EPYC).", "Together these used 2.1 vCPU-hours."]}}